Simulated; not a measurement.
{"material": "amorphous Ta₀.₇Sm₀.₃O₂.₂ on 4H-SiC", "family": "amorphous insulators on GaN and silicon carbide", "design": {"channel": "4H-SiC", "host": "Ta", "guest": "Sm", "share": 0.3, "nitrogen": 0}, "what": "one periodic stack of amorphous Ta₀.₇Sm₀.₃O₂.₂ and 4H-SiC(0001), with two interfaces", "formula": "Sm9Ta21C120H24O78Si120", "method": "Quenched from the melt with the learned potential PET-MAD, and partly relaxed in r²SCAN (our DFT code) with the channel's inner planes held. The barriers use this stack's line-up, HSE06 edges for the channel, and dielectric-dependent PBE0 edges for the vibrating glass. The channel is two mirrored halves, whose backs are capped with hydrogen and face each other across a gap.", "check_against_measurements": {"summary": "Barriers for holes were compared with 18 photoemission values from three groups, mostly of simple oxides on GaN. A change of insulator within one group's values was 0.63 eV off, against 1.03 eV for predicting no change, but among the metal oxides alone it was hardly better than predicting no change. Barriers for electrons failed the same check (1.6 eV off, no better than no change), and oxynitrides, the interface's own dipole and the other properties are unchecked.", "properties": {"barrier for holes": {"bar": "missed, with an error in a change of 0.63 eV, where 0.5 was allowed and predicting no change gives 1.03", "least_change_taken_as_resolved": "0.65 eV"}}, "failed": {"barrier for electrons": "an error in a change of 1.63 eV, against a bar of 0.50 and 1.60 for predicting no change"}}, "known_limit": "Against 12 measured cases on GaN and SiC, ten of this method's conduction edges were within about 0.8 eV, as often high as low. MgO's was about 3 eV too low, and that of an oxide of Al and Ti 1.5 eV too high. So a change in the barrier for electrons between insulators was no better than predicting none. Where our DFT code holds a lanthanide's 4f shell in the core, it uses pslibrary's PAW files with an added f projector. That projector was set by agreement with VASP, so a repeat in VASP isn't wholly independent.", "caveats": ["The learned potential treated Sm as Y. DFT has Sm with its 4f shell in the core, so the edges leave out any 4f levels.", "By our own rule, a cell is partly crystallised if its cations' strongest Bragg peak is over half a perfect crystal's. Glassy ones have 0.15 to 0.4 of it, and some lie between.", "The hybrid's gaps of these glasses can miss those of real films by about 2 eV either way. Silica's is 9.9 eV against a measured 8.9 (Afanas'ev and Stesmans, 2000), and MgO's barriers on GaN are 2.3 eV for holes and 0.1 for electrons, against a measured 1.2 and 2.8 (Supardan and colleagues, 2019)."], "quench_ps": 13.8, "partly_crystallised": false, "strongest_bragg_peak_of_the_cations": 0.268, "barriers_ev": {"electrons": 0.972, "holes": 1.607}, "r2scan_gap_at_one_k_point_ev": 2.567, "largest_force_left_ev_angstrom": 0.062, "structure_from_learned_potential": {"lattice_angstrom": [[9.228, 5.328, 0.0], [-9.228, 5.328, 0.0], [0.0, 0.0, 46.065]], "sites_fractional": [["Si", 0.0018, 0.5063, 0.598], ["Si", 0.1715, 0.837, 0.595], ["Si", 0.0021, 0.0053, 0.5944], ["Si", 0.1713, 0.3373, 0.5944], ["Si", 0.3345, 0.6678, 0.594], ["Si", 0.3331, 0.1682, 0.5942], ["Si", 0.5033, 0.5059, 0.5947], ["Si", 0.6715, 0.838, 0.5944], ["Si", 0.5023, 0.006, 0.5941], ["Si", 0.6699, 0.3361, 0.5939], ["Si", 0.8319, 0.6674, 0.5956], ["Si", 0.8345, 0.1692, 0.5944], ["C", 0.1679, 0.6694, 0.5817], ["C", 0.3354, 0.0034, 0.5806], ["C", 0.1681, 0.1695, 0.5807], ["C", 0.3359, 0.5021, 0.5805], ["C", 0.5028, 0.8375, 0.582], ["C", 0.5013, 0.3364, 0.582], ["C", 0.6685, 0.6704, 0.5808], ["C", 0.8359, 0.004, 0.5807], ["C", 0.6693, 0.1694, 0.5805], ["C", 0.8355, 0.5036, 0.5817], ["C", 0.0016, 0.8357, 0.5829], ["C", 0.0024, 0.3376, 0.5828], ["Si", 0.1663, 0.6668, 0.5406], ["Si", 0.3335, 0.0004, 0.5399], ["Si", 0.1667, 0.1671, 0.54], ["Si", 0.3337, 0.5001, 0.5399], ["Si", 0.5004, 0.834, 0.5404], ["Si", 0.5002, 0.334, 0.5404], ["Si", 0.6669, 0.6671, 0.5401], ["Si", 0.8338, 0.0007, 0.54], ["Si", 0.6672, 0.167, 0.5398], ["Si", 0.8341, 0.5008, 0.5406], ["Si", 0.0001, 0.8334, 0.5408], ["Si", 0.0004, 0.3345, 0.5409], ["C", 0.1667, 0.5, 0.5267], ["C", 0.3333, 0.8333, 0.5267], ["C", 0.1667, 1.0, 0.5267], ["C", 0.3333, 0.3333, 0.5267], ["C", 0.5, 0.6667, 0.5267], ["C", 0.5, 0.1667, 0.5267], ["C", 0.6667, 0.5, 0.5267], ["C", 0.8333, 0.8333, 0.5267], ["C", 0.6667, 1.0, 0.5267], ["C", 0.8333, 0.3333, 0.5267], ["C", 0.0, 0.6667, 0.5267], ["C", 0.0, 0.1667, 0.5267], ["Si", 0.1667, 0.5, 0.4856], ["Si", 0.3333, 0.8333, 0.4856], ["Si", 0.1667, 1.0, 0.4856], ["Si", 0.3333, 0.3333, 0.4856], ["Si", 0.5, 0.6667, 0.4856], ["Si", 0.5, 0.1667, 0.4856], ["Si", 0.6667, 0.5, 0.4856], ["Si", 0.8333, 0.8333, 0.4856], ["Si", 0.6667, 1.0, 0.4856], ["Si", 0.8333, 0.3333, 0.4856], ["Si", 0.0, 0.6667, 0.4856], ["Si", 0.0, 0.1667, 0.4856], ["C", 0.1667, 0.6667, 0.4719], ["C", 0.3333, 0.0, 0.4719], ["C", 0.1667, 0.1667, 0.4719], ["C", 0.3333, 0.5, 0.4719], ["C", 0.5, 0.8333, 0.4719], ["C", 0.5, 0.3333, 0.4719], ["C", 0.6667, 0.6667, 0.4719], ["C", 0.8333, 0.0, 0.4719], ["C", 0.6667, 0.1667, 0.4719], ["C", 0.8333, 0.5, 0.4719], ["C", 0.0, 0.8333, 0.4719], ["C", 0.0, 0.3333, 0.4719], ["Si", 0.1667, 0.6667, 0.4309], ["Si", 0.3333, 0.0, 0.4309], ["Si", 0.1667, 0.1667, 0.4309], ["Si", 0.3333, 0.5, 0.4309], ["Si", 0.5, 0.8333, 0.4309], ["Si", 0.5, 0.3333, 0.4309], ["Si", 0.6667, 0.6667, 0.4309], ["Si", 0.8333, 0.0, 0.4309], ["Si", 0.6667, 0.1667, 0.4309], ["Si", 0.8333, 0.5, 0.4309], ["Si", 0.0, 0.8333, 0.4309], ["Si", 0.0, 0.3333, 0.4309], ["C", 1.0, 0.5, 0.4174], ["C", 0.1667, 0.8333, 0.4174], ["C", 0.0, 0.0, 0.4174], ["C", 0.1667, 0.3333, 0.4174], ["C", 0.3333, 0.6667, 0.4174], ["C", 0.3333, 0.1667, 0.4174], ["C", 0.5, 0.5, 0.4174], ["C", 0.6667, 0.8333, 0.4174], ["C", 0.5, 1.0, 0.4174], ["C", 0.6667, 0.3333, 0.4174], ["C", 0.8333, 0.6667, 0.4174], ["C", 0.8333, 0.1667, 0.4174], ["Si", 1.0, 0.5, 0.3763], ["Si", 0.1667, 0.8333, 0.3763], ["Si", 0.0, 0.0, 0.3763], ["Si", 0.1667, 0.3333, 0.3763], ["Si", 0.3333, 0.6667, 0.3763], ["Si", 0.3333, 0.1667, 0.3763], ["Si", 0.5, 0.5, 0.3763], ["Si", 0.6667, 0.8333, 0.3763], ["Si", 0.5, 1.0, 0.3763], ["Si", 0.6667, 0.3333, 0.3763], ["Si", 0.8333, 0.6667, 0.3763], ["Si", 0.8333, 0.1667, 0.3763], ["C", 0.1667, 0.6667, 0.3626], ["C", 0.3333, 0.0, 0.3626], ["C", 0.1667, 0.1667, 0.3626], ["C", 0.3333, 0.5, 0.3626], ["C", 0.5, 0.8333, 0.3626], ["C", 0.5, 0.3333, 0.3626], ["C", 0.6667, 0.6667, 0.3626], ["C", 0.8333, 0.0, 0.3626], ["C", 0.6667, 0.1667, 0.3626], ["C", 0.8333, 0.5, 0.3626], ["C", 0.0, 0.8333, 0.3626], ["C", 0.0, 0.3333, 0.3626], ["H", 0.1667, 0.6667, 0.3393], ["H", 0.3333, 0.0, 0.3393], ["H", 0.1667, 0.1667, 0.3393], ["H", 0.3333, 0.5, 0.3393], ["H", 0.5, 0.8333, 0.3393], ["H", 0.5, 0.3333, 0.3393], ["H", 0.6667, 0.6667, 0.3393], ["H", 0.8333, 0.0, 0.3393], ["H", 0.6667, 0.1667, 0.3393], ["H", 0.8333, 0.5, 0.3393], ["H", 0.0, 0.8333, 0.3393], ["H", 0.0, 0.3333, 0.3393], ["Si", 0.9987, 0.5024, 0.9983], ["Si", 0.1616, 0.8334, 0.0004], ["Si", 0.9981, 0.0033, 0.9994], ["Si", 0.1662, 0.3346, 0.9972], ["Si", 0.3287, 0.6679, 0.9993], ["Si", 0.3349, 0.1681, 0.9991], ["Si", 0.4997, 0.5017, 0.0002], ["Si", 0.6624, 0.8316, 0.9994], ["Si", 0.4977, 0.9986, 0.0014], ["Si", 0.6652, 0.334, 0.0012], ["Si", 0.8301, 0.6673, 0.0014], ["Si", 0.8328, 0.1649, 0.9994], ["C", 0.1632, 0.6674, 0.0134], ["C", 0.3306, 1.0, 0.0134], ["C", 0.1677, 0.1689, 0.0125], ["C", 0.3319, 0.5007, 0.0124], ["C", 0.4976, 0.8325, 0.0137], ["C", 0.4992, 0.3347, 0.0137], ["C", 0.6644, 0.6671, 0.0139], ["C", 0.8297, 0.9981, 0.0135], ["C", 0.6662, 0.1675, 0.0135], ["C", 0.8319, 0.5005, 0.0136], ["C", 0.9962, 0.8347, 0.0137], ["C", 0.9999, 0.3348, 0.0122], ["Si", 0.166, 0.6665, 0.0544], ["Si", 0.3325, 0.9999, 0.0546], ["Si", 0.1669, 0.1674, 0.0539], ["Si", 0.3326, 0.4996, 0.054], ["Si", 0.4996, 0.833, 0.0546], ["Si", 0.4995, 0.3335, 0.0548], ["Si", 0.6662, 0.667, 0.0549], ["Si", 0.8328, 0.9997, 0.0544], ["Si", 0.667, 0.167, 0.0547], ["Si", 0.8334, 0.4999, 0.0547], ["Si", 0.9993, 0.8338, 0.0547], ["Si", 0.0005, 0.3338, 0.0538], ["C", 0.1667, 0.5, 0.0682], ["C", 0.3333, 0.8333, 0.0682], ["C", 0.1667, 1.0, 0.0682], ["C", 0.3333, 0.3333, 0.0682], ["C", 0.5, 0.6667, 0.0682], ["C", 0.5, 0.1667, 0.0682], ["C", 0.6667, 0.5, 0.0682], ["C", 0.8333, 0.8333, 0.0682], ["C", 0.6667, 1.0, 0.0682], ["C", 0.8333, 0.3333, 0.0682], ["C", 0.0, 0.6667, 0.0682], ["C", 0.0, 0.1667, 0.0682], ["Si", 0.1667, 0.5, 0.1093], ["Si", 0.3333, 0.8333, 0.1093], ["Si", 0.1667, 1.0, 0.1093], ["Si", 0.3333, 0.3333, 0.1093], ["Si", 0.5, 0.6667, 0.1093], ["Si", 0.5, 0.1667, 0.1093], ["Si", 0.6667, 0.5, 0.1093], ["Si", 0.8333, 0.8333, 0.1093], ["Si", 0.6667, 1.0, 0.1093], ["Si", 0.8333, 0.3333, 0.1093], ["Si", 0.0, 0.6667, 0.1093], ["Si", 0.0, 0.1667, 0.1093], ["C", 0.1667, 0.6667, 0.123], ["C", 0.3333, 0.0, 0.123], ["C", 0.1667, 0.1667, 0.123], ["C", 0.3333, 0.5, 0.123], ["C", 0.5, 0.8333, 0.123], ["C", 0.5, 0.3333, 0.123], ["C", 0.6667, 0.6667, 0.123], ["C", 0.8333, 0.0, 0.123], ["C", 0.6667, 0.1667, 0.123], ["C", 0.8333, 0.5, 0.123], ["C", 0.0, 0.8333, 0.123], ["C", 0.0, 0.3333, 0.123], ["Si", 0.1667, 0.6667, 0.164], ["Si", 0.3333, 0.0, 0.164], ["Si", 0.1667, 0.1667, 0.164], ["Si", 0.3333, 0.5, 0.164], ["Si", 0.5, 0.8333, 0.164], ["Si", 0.5, 0.3333, 0.164], ["Si", 0.6667, 0.6667, 0.164], ["Si", 0.8333, 0.0, 0.164], ["Si", 0.6667, 0.1667, 0.164], ["Si", 0.8333, 0.5, 0.164], ["Si", 0.0, 0.8333, 0.164], ["Si", 0.0, 0.3333, 0.164], ["C", 1.0, 0.5, 0.1775], ["C", 0.1667, 0.8333, 0.1775], ["C", 0.0, 0.0, 0.1775], ["C", 0.1667, 0.3333, 0.1775], ["C", 0.3333, 0.6667, 0.1775], ["C", 0.3333, 0.1667, 0.1775], ["C", 0.5, 0.5, 0.1775], ["C", 0.6667, 0.8333, 0.1775], ["C", 0.5, 1.0, 0.1775], ["C", 0.6667, 0.3333, 0.1775], ["C", 0.8333, 0.6667, 0.1775], ["C", 0.8333, 0.1667, 0.1775], ["Si", 1.0, 0.5, 0.2186], ["Si", 0.1667, 0.8333, 0.2186], ["Si", 0.0, 0.0, 0.2186], ["Si", 0.1667, 0.3333, 0.2186], ["Si", 0.3333, 0.6667, 0.2186], ["Si", 0.3333, 0.1667, 0.2186], ["Si", 0.5, 0.5, 0.2186], ["Si", 0.6667, 0.8333, 0.2186], ["Si", 0.5, 1.0, 0.2186], ["Si", 0.6667, 0.3333, 0.2186], ["Si", 0.8333, 0.6667, 0.2186], ["Si", 0.8333, 0.1667, 0.2186], ["C", 0.1667, 0.6667, 0.2323], ["C", 0.3333, 0.0, 0.2323], ["C", 0.1667, 0.1667, 0.2323], ["C", 0.3333, 0.5, 0.2323], ["C", 0.5, 0.8333, 0.2323], ["C", 0.5, 0.3333, 0.2323], ["C", 0.6667, 0.6667, 0.2323], ["C", 0.8333, 0.0, 0.2323], ["C", 0.6667, 0.1667, 0.2323], ["C", 0.8333, 0.5, 0.2323], ["C", 0.0, 0.8333, 0.2323], ["C", 0.0, 0.3333, 0.2323], ["H", 0.1667, 0.6667, 0.2556], ["H", 0.3333, 0.0, 0.2556], ["H", 0.1667, 0.1667, 0.2556], ["H", 0.3333, 0.5, 0.2556], ["H", 0.5, 0.8333, 0.2556], ["H", 0.5, 0.3333, 0.2556], ["H", 0.6667, 0.6667, 0.2556], ["H", 0.8333, 0.0, 0.2556], ["H", 0.6667, 0.1667, 0.2556], ["H", 0.8333, 0.5, 0.2556], ["H", 0.0, 0.8333, 0.2556], ["H", 0.0, 0.3333, 0.2556], ["Ta", 0.5132, 0.4261, 0.8727], ["O", 0.0036, 0.0269, 0.6302], ["O", 0.0614, 0.803, 0.7572], ["O", 0.1966, 0.8542, 0.6305], ["O", 0.3449, 0.9891, 0.7969], ["Ta", 0.8325, 0.9946, 0.6594], ["O", 0.739, 0.0099, 0.8587], ["O", 0.8218, 0.6569, 0.9649], ["O", 0.0299, 0.4275, 0.8872], ["Ta", 0.1861, 0.1822, 0.6592], ["O", 0.6547, 0.3342, 0.9643], ["O", 0.187, 0.6906, 0.7879], ["O", 0.4711, 0.2494, 0.7555], ["O", 0.5602, 0.3247, 0.9143], ["Ta", 0.7866, 0.1929, 0.7722], ["O", 0.6012, 0.8524, 0.905], ["O", 0.6267, 0.1435, 0.7958], ["O", 0.316, 0.2545, 0.8896], ["O", 0.0246, 0.9826, 0.7974], ["O", 0.9101, 0.3916, 0.7735], ["O", 0.812, 0.3519, 0.6838], ["O", 0.188, 0.5214, 0.6803], ["O", 0.6742, 0.3227, 0.6292], ["Ta", 0.6703, 0.6423, 0.6605], ["O", 0.3477, 0.689, 0.8793], ["O", 0.8311, 0.1558, 0.9642], ["O", 0.4695, 0.0067, 0.8696], ["O", 0.0011, 0.5163, 0.6325], ["Ta", 0.5471, 0.8888, 0.8664], ["Sm", 0.1714, 0.1669, 0.9331], ["Ta", 0.3493, 0.0972, 0.8746], ["Ta", 0.9973, 0.7359, 0.9353], ["O", 0.5, 0.0083, 0.9658], ["Ta", 0.0212, 0.109, 0.7714], ["O", 0.522, 0.1497, 0.6796], ["Ta", 0.2913, 0.3993, 0.8098], ["O", 0.6767, 0.1752, 0.7363], ["O", 0.1934, 0.3396, 0.6303], ["Sm", 0.8112, 0.9776, 0.9311], ["O", 0.8366, 0.5526, 0.9183], ["Sm", 0.0178, 0.5763, 0.6805], ["O", 0.5028, 0.0249, 0.6299], ["Sm", 0.5222, 0.9597, 0.7173], ["O", 0.4809, 0.8245, 0.8272], ["O", 0.2275, 0.0513, 0.6798], ["Sm", 0.9265, 0.2237, 0.849], ["O", 0.5191, 0.5117, 0.9639], ["Sm", 0.4652, 0.6737, 0.9329], ["O", 0.0084, 0.1367, 0.6776], ["Ta", 0.1413, 0.919, 0.7241], ["Ta", 0.3849, 0.7644, 0.7908], ["O", 0.1937, 0.9778, 0.8536], ["O", 0.0497, 0.7863, 0.6944], ["O", 0.967, 0.8706, 0.9181], ["O", 0.9857, 0.1706, 0.9122], ["Sm", 0.6295, 0.3438, 0.7197], ["Ta", 0.3404, 0.9787, 0.6581], ["O", 0.8427, 0.3582, 0.8379], ["Ta", 0.6978, 0.2108, 0.6585], ["O", 0.1678, 0.3325, 0.9614], ["O", 0.3259, 0.672, 0.9644], ["Sm", 0.9315, 0.3311, 0.9311], ["Ta", 0.5236, 0.146, 0.9374], ["O", 0.7119, 0.5385, 0.8597], ["O", 0.5073, 0.6553, 0.6774], ["O", 0.127, 0.7185, 0.9094], ["O", 0.5028, 0.2581, 0.8543], ["O", 0.352, 0.1742, 0.9635], ["O", 0.0666, 0.6666, 0.847], ["O", 0.701, 0.0382, 0.6783], ["O", 0.3194, 0.3491, 0.6773], ["O", 0.1705, 0.3044, 0.7768], ["O", 0.9908, 0.5081, 0.963], ["O", 0.3328, 0.9749, 0.7273], ["O", 0.4359, 0.4879, 0.8454], ["O", 0.9966, 0.0117, 0.9642], ["O", 0.4912, 0.8486, 0.7581], ["O", 0.8519, 0.0775, 0.7503], ["O", 0.3602, 0.8501, 0.6792], ["O", 0.5104, 0.5219, 0.6305], ["O", 0.5667, 0.559, 0.9083], ["Ta", 0.9803, 0.5874, 0.758], ["O", 0.8085, 0.5296, 0.7386], ["O", 0.8111, 0.6612, 0.6309], ["Ta", 0.3298, 0.5271, 0.6594], ["O", 0.3413, 0.2516, 0.8099], ["O", 0.3169, 0.1564, 0.6299], ["O", 0.3845, 0.5866, 0.7916], ["O", 0.3487, 0.0417, 0.915], ["Sm", 0.1171, 0.8481, 0.8107], ["Ta", 0.6585, 0.4937, 0.937], ["O", 0.6943, 0.8492, 0.6299], ["O", 0.336, 0.6532, 0.6289], ["O", 0.0973, 0.0638, 0.7371], ["Ta", 0.7953, 0.4931, 0.8272], ["O", 0.6653, 0.5065, 0.6837], ["O", 0.6357, 0.3927, 0.8043], ["O", 0.0832, 0.5832, 0.7274], ["O", 0.1502, 0.3683, 0.8354], ["O", 0.9111, 0.6341, 0.7998], ["O", 0.9022, 0.1579, 0.8017], ["Ta", 0.1459, 0.6211, 0.8775], ["O", 0.6523, 0.8195, 0.9637], ["Ta", 0.4704, 0.1934, 0.7926], ["O", 0.8189, 0.1559, 0.6307], ["O", 0.8016, 0.83, 0.6788], ["O", 0.1383, 0.83, 0.965], ["O", 0.6843, 0.1626, 0.9194]]}, "structure_after_r2scan": {"lattice_angstrom": [[9.228, 5.328, 0.0], [-9.228, 5.328, 0.0], [0.0, 0.0, 46.065]], "sites_fractional": [["Si", 0.0006, 0.5015, 0.5971], ["Si", 0.1696, 0.8334, 0.5948], ["Si", 0.0012, 0.0028, 0.5944], ["Si", 0.1707, 0.3344, 0.5945], ["Si", 0.3332, 0.6645, 0.5943], ["Si", 0.3318, 0.1648, 0.5943], ["Si", 0.5027, 0.5032, 0.5948], ["Si", 0.6706, 0.8348, 0.5944], ["Si", 0.5006, 0.0024, 0.5941], ["Si", 0.6689, 0.3332, 0.5942], ["Si", 0.8314, 0.6647, 0.5955], ["Si", 0.8332, 0.1661, 0.5943], ["C", 0.1672, 0.6666, 0.5815], ["C", 0.3341, 0.0006, 0.5806], ["C", 0.1675, 0.1671, 0.5808], ["C", 0.3353, 0.4997, 0.5807], ["C", 0.5017, 0.8345, 0.5822], ["C", 0.5005, 0.3336, 0.5823], ["C", 0.6678, 0.6678, 0.5808], ["C", 0.8349, 0.0013, 0.5807], ["C", 0.6679, 0.1666, 0.5806], ["C", 0.8343, 0.5006, 0.5816], ["C", 0.0006, 0.8334, 0.5827], ["C", 0.0017, 0.3338, 0.5826], ["Si", 0.1663, 0.6663, 0.5406], ["Si", 0.3334, 0.9999, 0.54], ["Si", 0.1667, 0.1667, 0.54], ["Si", 0.3336, 0.4997, 0.5401], ["Si", 0.5002, 0.8335, 0.5405], ["Si", 0.5, 0.3335, 0.5406], ["Si", 0.6667, 0.6666, 0.5402], ["Si", 0.8336, 0.0003, 0.54], ["Si", 0.6669, 0.1666, 0.5399], ["Si", 0.8337, 0.5003, 0.5406], ["Si", 0.9999, 0.833, 0.5408], ["Si", 0.0003, 0.3336, 0.5408], ["C", 0.1667, 0.5, 0.5267], ["C", 0.3333, 0.8333, 0.5267], ["C", 0.1667, 1.0, 0.5267], ["C", 0.3333, 0.3333, 0.5267], ["C", 0.5, 0.6667, 0.5267], ["C", 0.5, 0.1667, 0.5267], ["C", 0.6667, 0.5, 0.5267], ["C", 0.8333, 0.8333, 0.5267], ["C", 0.6667, 1.0, 0.5267], ["C", 0.8333, 0.3333, 0.5267], ["C", 0.0, 0.6667, 0.5267], ["C", 0.0, 0.1667, 0.5267], ["Si", 0.1667, 0.5, 0.4856], ["Si", 0.3333, 0.8333, 0.4856], ["Si", 0.1667, 1.0, 0.4856], ["Si", 0.3333, 0.3333, 0.4856], ["Si", 0.5, 0.6667, 0.4856], ["Si", 0.5, 0.1667, 0.4856], ["Si", 0.6667, 0.5, 0.4856], ["Si", 0.8333, 0.8333, 0.4856], ["Si", 0.6667, 1.0, 0.4856], ["Si", 0.8333, 0.3333, 0.4856], ["Si", 0.0, 0.6667, 0.4856], ["Si", 0.0, 0.1667, 0.4856], ["C", 0.1667, 0.6667, 0.4719], ["C", 0.3333, 0.0, 0.4719], ["C", 0.1667, 0.1667, 0.4719], ["C", 0.3333, 0.5, 0.4719], ["C", 0.5, 0.8333, 0.4719], ["C", 0.5, 0.3333, 0.4719], ["C", 0.6667, 0.6667, 0.4719], ["C", 0.8333, 0.0, 0.4719], ["C", 0.6667, 0.1667, 0.4719], ["C", 0.8333, 0.5, 0.4719], ["C", 0.0, 0.8333, 0.4719], ["C", 0.0, 0.3333, 0.4719], ["Si", 0.1667, 0.6667, 0.4309], ["Si", 0.3333, 0.0, 0.4309], ["Si", 0.1667, 0.1667, 0.4309], ["Si", 0.3333, 0.5, 0.4309], ["Si", 0.5, 0.8333, 0.4309], ["Si", 0.5, 0.3333, 0.4309], ["Si", 0.6667, 0.6667, 0.4309], ["Si", 0.8333, 0.0, 0.4309], ["Si", 0.6667, 0.1667, 0.4309], ["Si", 0.8333, 0.5, 0.4309], ["Si", 0.0, 0.8333, 0.4309], ["Si", 0.0, 0.3333, 0.4309], ["C", 1.0, 0.5, 0.4174], ["C", 0.1667, 0.8333, 0.4174], ["C", 0.0, 0.0, 0.4174], ["C", 0.1667, 0.3333, 0.4174], ["C", 0.3333, 0.6667, 0.4174], ["C", 0.3333, 0.1667, 0.4174], ["C", 0.5, 0.5, 0.4174], ["C", 0.6667, 0.8333, 0.4174], ["C", 0.5, 1.0, 0.4174], ["C", 0.6667, 0.3333, 0.4174], ["C", 0.8333, 0.6667, 0.4174], ["C", 0.8333, 0.1667, 0.4174], ["Si", 1.0, 0.5, 0.3763], ["Si", 0.1667, 0.8333, 0.3763], ["Si", 0.0, 0.0, 0.3763], ["Si", 0.1667, 0.3333, 0.3763], ["Si", 0.3333, 0.6667, 0.3763], ["Si", 0.3333, 0.1667, 0.3763], ["Si", 0.5, 0.5, 0.3763], ["Si", 0.6667, 0.8333, 0.3763], ["Si", 0.5, 1.0, 0.3763], ["Si", 0.6667, 0.3333, 0.3763], ["Si", 0.8333, 0.6667, 0.3763], ["Si", 0.8333, 0.1667, 0.3763], ["C", 0.1667, 0.6667, 0.3626], ["C", 0.3333, 0.0, 0.3626], ["C", 0.1667, 0.1667, 0.3626], ["C", 0.3333, 0.5, 0.3626], ["C", 0.5, 0.8333, 0.3626], ["C", 0.5, 0.3333, 0.3626], ["C", 0.6667, 0.6667, 0.3626], ["C", 0.8333, 0.0, 0.3626], ["C", 0.6667, 0.1667, 0.3626], ["C", 0.8333, 0.5, 0.3626], ["C", 0.0, 0.8333, 0.3626], ["C", 0.0, 0.3333, 0.3626], ["H", 0.1667, 0.6667, 0.3393], ["H", 0.3333, 0.0, 0.3393], ["H", 0.1667, 0.1667, 0.3393], ["H", 0.3333, 0.5, 0.3393], ["H", 0.5, 0.8333, 0.3393], ["H", 0.5, 0.3333, 0.3393], ["H", 0.6667, 0.6667, 0.3393], ["H", 0.8333, 0.0, 0.3393], ["H", 0.6667, 0.1667, 0.3393], ["H", 0.8333, 0.5, 0.3393], ["H", 0.0, 0.8333, 0.3393], ["H", 0.0, 0.3333, 0.3393], ["Si", 0.9998, 0.5026, 0.9989], ["Si", 0.1628, 0.8316, 0.001], ["Si", 0.9996, 0.0017, 0.9996], ["Si", 0.1681, 0.3343, 0.9972], ["Si", 0.3288, 0.6675, 0.0001], ["Si", 0.3352, 0.1664, 0.0], ["Si", 0.5006, 0.5004, 0.0008], ["Si", 0.6619, 0.8296, 1.0], ["Si", 0.4977, 0.997, 0.0016], ["Si", 0.6651, 0.3318, 0.0015], ["Si", 0.8304, 0.6657, 0.0016], ["Si", 0.8326, 0.1624, 0.999], ["C", 0.1634, 0.6662, 0.0142], ["C", 0.331, 0.9983, 0.0138], ["C", 0.1681, 0.168, 0.0127], ["C", 0.3329, 0.5001, 0.0126], ["C", 0.498, 0.832, 0.0141], ["C", 0.4997, 0.3334, 0.014], ["C", 0.6652, 0.6659, 0.0142], ["C", 0.8308, 0.9969, 0.0134], ["C", 0.6667, 0.1658, 0.0135], ["C", 0.8319, 0.499, 0.0137], ["C", 0.997, 0.8333, 0.0138], ["C", 0.0001, 0.3336, 0.0118], ["Si", 0.1659, 0.6663, 0.0547], ["Si", 0.3324, 0.9994, 0.0548], ["Si", 0.167, 0.1673, 0.054], ["Si", 0.3329, 0.4995, 0.0541], ["Si", 0.4997, 0.833, 0.0547], ["Si", 0.4997, 0.3334, 0.0549], ["Si", 0.6664, 0.6667, 0.055], ["Si", 0.8328, 0.9993, 0.0543], ["Si", 0.6672, 0.1666, 0.0546], ["Si", 0.8333, 0.4996, 0.0548], ["Si", 0.9992, 0.8334, 0.0547], ["Si", 0.0004, 0.3335, 0.0536], ["C", 0.1667, 0.5, 0.0682], ["C", 0.3333, 0.8333, 0.0682], ["C", 0.1667, 1.0, 0.0682], ["C", 0.3333, 0.3333, 0.0682], ["C", 0.5, 0.6667, 0.0682], ["C", 0.5, 0.1667, 0.0682], ["C", 0.6667, 0.5, 0.0682], ["C", 0.8333, 0.8333, 0.0682], ["C", 0.6667, 1.0, 0.0682], ["C", 0.8333, 0.3333, 0.0682], ["C", 0.0, 0.6667, 0.0682], ["C", 0.0, 0.1667, 0.0682], ["Si", 0.1667, 0.5, 0.1093], ["Si", 0.3333, 0.8333, 0.1093], ["Si", 0.1667, 1.0, 0.1093], ["Si", 0.3333, 0.3333, 0.1093], ["Si", 0.5, 0.6667, 0.1093], ["Si", 0.5, 0.1667, 0.1093], ["Si", 0.6667, 0.5, 0.1093], ["Si", 0.8333, 0.8333, 0.1093], ["Si", 0.6667, 1.0, 0.1093], ["Si", 0.8333, 0.3333, 0.1093], ["Si", 0.0, 0.6667, 0.1093], ["Si", 0.0, 0.1667, 0.1093], ["C", 0.1667, 0.6667, 0.123], ["C", 0.3333, 0.0, 0.123], ["C", 0.1667, 0.1667, 0.123], ["C", 0.3333, 0.5, 0.123], ["C", 0.5, 0.8333, 0.123], ["C", 0.5, 0.3333, 0.123], ["C", 0.6667, 0.6667, 0.123], ["C", 0.8333, 0.0, 0.123], ["C", 0.6667, 0.1667, 0.123], ["C", 0.8333, 0.5, 0.123], ["C", 0.0, 0.8333, 0.123], ["C", 0.0, 0.3333, 0.123], ["Si", 0.1667, 0.6667, 0.164], ["Si", 0.3333, 0.0, 0.164], ["Si", 0.1667, 0.1667, 0.164], ["Si", 0.3333, 0.5, 0.164], ["Si", 0.5, 0.8333, 0.164], ["Si", 0.5, 0.3333, 0.164], ["Si", 0.6667, 0.6667, 0.164], ["Si", 0.8333, 0.0, 0.164], ["Si", 0.6667, 0.1667, 0.164], ["Si", 0.8333, 0.5, 0.164], ["Si", 0.0, 0.8333, 0.164], ["Si", 0.0, 0.3333, 0.164], ["C", 1.0, 0.5, 0.1775], ["C", 0.1667, 0.8333, 0.1775], ["C", 0.0, 0.0, 0.1775], ["C", 0.1667, 0.3333, 0.1775], ["C", 0.3333, 0.6667, 0.1775], ["C", 0.3333, 0.1667, 0.1775], ["C", 0.5, 0.5, 0.1775], ["C", 0.6667, 0.8333, 0.1775], ["C", 0.5, 1.0, 0.1775], ["C", 0.6667, 0.3333, 0.1775], ["C", 0.8333, 0.6667, 0.1775], ["C", 0.8333, 0.1667, 0.1775], ["Si", 1.0, 0.5, 0.2186], ["Si", 0.1667, 0.8333, 0.2186], ["Si", 0.0, 0.0, 0.2186], ["Si", 0.1667, 0.3333, 0.2186], ["Si", 0.3333, 0.6667, 0.2186], ["Si", 0.3333, 0.1667, 0.2186], ["Si", 0.5, 0.5, 0.2186], ["Si", 0.6667, 0.8333, 0.2186], ["Si", 0.5, 1.0, 0.2186], ["Si", 0.6667, 0.3333, 0.2186], ["Si", 0.8333, 0.6667, 0.2186], ["Si", 0.8333, 0.1667, 0.2186], ["C", 0.1667, 0.6667, 0.2323], ["C", 0.3333, 0.0, 0.2323], ["C", 0.1667, 0.1667, 0.2323], ["C", 0.3333, 0.5, 0.2323], ["C", 0.5, 0.8333, 0.2323], ["C", 0.5, 0.3333, 0.2323], ["C", 0.6667, 0.6667, 0.2323], ["C", 0.8333, 0.0, 0.2323], ["C", 0.6667, 0.1667, 0.2323], ["C", 0.8333, 0.5, 0.2323], ["C", 0.0, 0.8333, 0.2323], ["C", 0.0, 0.3333, 0.2323], ["H", 0.1667, 0.6667, 0.2556], ["H", 0.3333, 0.0, 0.2556], ["H", 0.1667, 0.1667, 0.2556], ["H", 0.3333, 0.5, 0.2556], ["H", 0.5, 0.8333, 0.2556], ["H", 0.5, 0.3333, 0.2556], ["H", 0.6667, 0.6667, 0.2556], ["H", 0.8333, 0.0, 0.2556], ["H", 0.6667, 0.1667, 0.2556], ["H", 0.8333, 0.5, 0.2556], ["H", 0.0, 0.8333, 0.2556], ["H", 0.0, 0.3333, 0.2556], ["Ta", 0.5169, 0.4161, 0.8739], ["O", 0.0025, 0.0238, 0.6303], ["O", 0.0429, 0.7777, 0.7582], ["O", 0.1898, 0.8461, 0.6303], ["O", 0.3385, 0.9423, 0.7971], ["Ta", 0.8322, 0.9908, 0.6591], ["O", 0.7262, 0.9865, 0.8563], ["O", 0.822, 0.6531, 0.965], ["O", 0.0337, 0.4162, 0.8865], ["Ta", 0.1838, 0.1751, 0.6595], ["O", 0.6558, 0.3295, 0.9645], ["O", 0.1673, 0.6559, 0.7854], ["O", 0.4403, 0.2094, 0.7559], ["O", 0.5412, 0.3216, 0.9169], ["Ta", 0.7747, 0.1677, 0.7733], ["O", 0.6002, 0.852, 0.9056], ["O", 0.614, 0.1111, 0.797], ["O", 0.3158, 0.2511, 0.8864], ["O", 0.0031, 0.9556, 0.7979], ["O", 0.8953, 0.3669, 0.7751], ["O", 0.7986, 0.3335, 0.6844], ["O", 0.1894, 0.515, 0.6808], ["O", 0.6715, 0.3182, 0.6296], ["Ta", 0.6718, 0.6401, 0.6604], ["O", 0.3606, 0.6587, 0.8839], ["O", 0.8307, 0.1496, 0.9638], ["O", 0.4474, 0.9761, 0.8698], ["O", 0.9983, 0.5037, 0.6316], ["Ta", 0.5389, 0.8686, 0.8665], ["Sm", 0.1773, 0.1658, 0.9321], ["Ta", 0.3455, 0.0859, 0.8736], ["Ta", 0.0044, 0.7143, 0.9365], ["O", 0.4973, 0.0052, 0.9659], ["Ta", 0.0083, 0.0858, 0.7723], ["O", 0.5116, 0.1361, 0.6795], ["Ta", 0.2941, 0.3754, 0.8103], ["O", 0.663, 0.1549, 0.7377], ["O", 0.1934, 0.335, 0.6305], ["Sm", 0.8156, 0.9581, 0.9306], ["O", 0.8379, 0.5274, 0.9202], ["Sm", 0.0065, 0.5624, 0.6792], ["O", 0.4991, 0.0184, 0.6301], ["Sm", 0.5142, 0.9318, 0.7179], ["O", 0.4579, 0.7859, 0.8294], ["O", 0.2197, 0.04, 0.6801], ["Sm", 0.932, 0.2044, 0.853], ["O", 0.5198, 0.5066, 0.9644], ["Sm", 0.4552, 0.6623, 0.9329], ["O", 0.0065, 0.134, 0.6777], ["Ta", 0.1273, 0.896, 0.7254], ["Ta", 0.3657, 0.7419, 0.7918], ["O", 0.1818, 0.9706, 0.8544], ["O", 0.0349, 0.7732, 0.6948], ["O", 0.965, 0.8438, 0.9193], ["O", 0.979, 0.1615, 0.9091], ["Sm", 0.6126, 0.3271, 0.7205], ["Ta", 0.3328, 0.9698, 0.658], ["O", 0.8343, 0.3341, 0.8404], ["Ta", 0.6872, 0.1972, 0.658], ["O", 0.1751, 0.3335, 0.9615], ["O", 0.3207, 0.6726, 0.9655], ["Sm", 0.9108, 0.3267, 0.9302], ["Ta", 0.5103, 0.1408, 0.9381], ["O", 0.7151, 0.5236, 0.8595], ["O", 0.5065, 0.6494, 0.6777], ["O", 0.1347, 0.7025, 0.9097], ["O", 0.5194, 0.2497, 0.8576], ["O", 0.3538, 0.1705, 0.9645], ["O", 0.1246, 0.6715, 0.8459], ["O", 0.6959, 0.0285, 0.6778], ["O", 0.3188, 0.342, 0.6775], ["O", 0.1714, 0.273, 0.7778], ["O", 0.9944, 0.5154, 0.9635], ["O", 0.317, 0.944, 0.7286], ["O", 0.4439, 0.4678, 0.8437], ["O", 0.0027, 0.01, 0.9644], ["O", 0.4799, 0.8177, 0.7599], ["O", 0.8367, 0.0519, 0.751], ["O", 0.3472, 0.8366, 0.6785], ["O", 0.5098, 0.5181, 0.6307], ["O", 0.5875, 0.5658, 0.9076], ["Ta", 0.9687, 0.562, 0.7591], ["O", 0.7903, 0.5098, 0.7426], ["O", 0.8126, 0.6578, 0.6309], ["Ta", 0.3291, 0.5207, 0.6593], ["O", 0.3318, 0.2101, 0.8126], ["O", 0.3137, 0.1488, 0.6301], ["O", 0.367, 0.5603, 0.7928], ["O", 0.336, 0.0406, 0.9148], ["Sm", 0.1032, 0.824, 0.812], ["Ta", 0.6617, 0.4935, 0.9379], ["O", 0.6939, 0.8426, 0.63], ["O", 0.3329, 0.6482, 0.6292], ["O", 0.0846, 0.0409, 0.7376], ["Ta", 0.7677, 0.4498, 0.827], ["O", 0.6729, 0.5079, 0.6838], ["O", 0.6138, 0.3537, 0.8021], ["O", 0.0601, 0.5521, 0.7273], ["O", 0.1559, 0.3499, 0.8355], ["O", 0.8995, 0.5999, 0.8039], ["O", 0.8989, 0.1428, 0.8018], ["Ta", 0.1649, 0.6076, 0.8784], ["O", 0.6486, 0.8134, 0.9646], ["Ta", 0.4531, 0.1545, 0.7921], ["O", 0.8153, 0.1495, 0.6306], ["O", 0.8015, 0.8271, 0.679], ["O", 0.1414, 0.8252, 0.9655], ["O", 0.6676, 0.1623, 0.9182]]}, "definitions": "The barrier for holes is the channel's valence edge less the insulator's, and that for electrons is the insulator's conduction edge less the channel's. By our own rule, the glass's valence edge passes over one filled level for every 20 anions, which in oxides usually puts it 0.2 to 0.7 eV under the highest, and with nitrogen can put it further. Its conduction edge passes over up to as many empty levels that are spread over fewer than ten atoms.", "run_times": ["r²SCAN and HSE06 on the channel's crystal in our DFT code (8 atoms): 8 s on 16 vCPUs (Intel Xeon).", "melt, quench and vibrations of the glass with PET-MAD, 6 runs (96 atoms): 1,750 to 2,171 s each on 4 vCPUs (AMD EPYC).", "r²SCAN relaxation of the glass in our DFT code, 6 runs (96 atoms): 201 to 700 s each on 16 vCPUs (AMD EPYC, Intel Xeon).", "levels of the glass in our DFT code, once with HSE06 and twice with dielectric-dependent PBE0, 6 runs (96 atoms): 224 to 387 s each on 16 vCPUs (AMD EPYC).", "melt and quench of the insulator on the channel with PET-MAD, 10 runs (276 atoms): 1,182 to 1,831 s each on 16 vCPUs (AMD EPYC).", "r²SCAN relaxation of the stack in our DFT code, 10 runs (372 atoms): 240 to 470 s each on 16 vCPUs (AMD EPYC, Intel Xeon)."]}